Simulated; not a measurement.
{"material": "amorphous Al₅₀Si₅₀ oxynitride with 50% N", "nominal_atomic_percent": {"Al": 20.83, "N": 29.17, "O": 29.17, "Si": 20.83}, "how_its_cells_were_made": "The learned potential PET-MAD-S 1.6 cooled 6 melts of about 96 atoms (starting temperature 3800 to 4400 K) at 84 to 97 K/ps, with its pressure corrected to DFT's, to 45% of their starting temperature, and then to 300 K in a few ps. VASP, in r²SCAN+rVV10 without spin, then relaxed each glass's atoms and volume at 0 K. Springs kept the hot anions from pairing. So fast a quench leaves more disorder than a real glass has, and the composition may really crystallise or unmix.", "cell": "Number 1 of 6. One cell's values scatter about the glass's.", "atoms_in_the_cell": {"Al": 20, "N": 28, "O": 28, "Si": 20}, "structure": {"method": "A learned potential's quench, last relaxed in r²SCAN+rVV10 by our DFT code.", "cubic_cell_side_angstrom": 10.188, "positions_angstrom": {"Al": [[7.0, 4.96, 4.15], [1.98, 4.55, 4.04], [7.86, 6.62, 2.08], [5.34, 9.8, 5.6], [5.07, 7.48, 3.05], [2.49, 1.71, 0.56], [6.81, 5.33, 6.88], [8.12, 9.55, 0.84], [3.49, 1.84, 3.21], [0.04, 8.0, 6.27], [7.69, 4.11, 1.33], [0.5, 2.77, 6.0], [9.15, 0.59, 7.17], [1.09, 10.14, 2.22], [9.66, 1.98, 1.09], [3.54, 1.76, 7.12], [6.28, 0.31, 8.8], [5.67, 1.9, 1.26], [9.77, 8.2, 3.06], [2.67, 7.45, 2.04]], "N": [[2.17, 10.04, 0.21], [3.67, 7.89, 8.98], [4.31, 5.04, 9.6], [0.38, 0.73, 8.4], [2.71, 5.61, 5.4], [0.08, 6.23, 6.83], [0.19, 4.24, 4.83], [1.72, 8.56, 5.7], [2.82, 2.39, 8.8], [0.38, 3.48, 7.68], [7.52, 0.67, 4.09], [1.98, 6.64, 0.56], [6.02, 9.2, 7.35], [9.52, 1.5, 5.66], [9.51, 2.34, 2.89], [3.7, 10.08, 6.85], [9.68, 5.65, 9.42], [9.81, 0.13, 0.87], [8.84, 8.98, 6.93], [7.95, 8.51, 2.39], [3.41, 3.41, 4.26], [2.19, 5.29, 8.4], [8.44, 4.9, 2.8], [7.26, 6.75, 8.0], [8.32, 2.83, 0.25], [7.34, 4.23, 8.27], [5.63, 8.98, 3.97], [7.09, 5.78, 0.5]], "O": [[1.07, 4.56, 2.54], [0.23, 8.25, 9.47], [9.75, 7.12, 4.52], [6.47, 6.39, 3.28], [1.29, 8.43, 2.53], [3.95, 2.11, 1.32], [3.98, 8.6, 1.53], [8.01, 5.45, 5.54], [5.47, 1.41, 5.74], [3.14, 0.31, 4.22], [0.91, 2.55, 0.16], [7.51, 9.2, 9.39], [10.01, 9.97, 3.59], [3.97, 3.59, 7.0], [5.34, 1.71, 3.14], [6.95, 3.29, 4.48], [2.0, 1.58, 6.13], [7.72, 1.35, 8.04], [6.03, 2.0, 9.56], [4.21, 7.63, 6.27], [9.62, 7.0, 1.55], [6.73, 0.35, 1.53], [4.78, 10.1, 9.63], [5.92, 3.78, 1.46], [4.55, 6.22, 1.72], [3.38, 7.34, 3.71], [5.51, 5.1, 5.63], [1.9, 1.48, 2.33]], "Si": [[7.46, 2.71, 9.0], [6.33, 1.86, 4.42], [9.16, 1.14, 4.09], [3.64, 9.15, 0.03], [6.86, 9.67, 3.09], [2.89, 7.29, 5.32], [7.53, 8.39, 7.81], [3.98, 4.46, 5.48], [3.35, 4.04, 8.55], [4.35, 8.63, 7.58], [7.92, 5.65, 9.13], [2.44, 10.15, 5.62], [0.51, 5.16, 8.06], [9.85, 3.98, 3.17], [5.38, 5.22, 0.75], [3.05, 6.33, 9.47], [1.02, 2.29, 8.7], [0.32, 6.84, 0.19], [0.61, 9.83, 9.7], [9.63, 5.69, 5.41]]}}, "density": {"method": "The volume that VASP's r²SCAN+rVV10 gave after the learned potential's quench.", "known_error": "It was 4% from the measured density (root mean square) in 45 oxide glasses and dense films.", "g_per_cm3": 3.05}, "thermal_conductivity": {"method": "Calculated by the harmonic theory of Allen and Feldman, in r²SCAN+rVV10 without spin, by our plane-wave PAW DFT code. That relaxed the cell's atoms again at its volume, to 0.003 eV/Å, and found its force constants by perturbation theory, at 500 eV and Γ. They were interpolated to 4×4×4 wavevectors, with the long-ranged forces of the Born charges. A mode's diffusivity sums its couplings to the others by the heat flux, and we gave that sum's delta function a Gaussian's standard deviation of 1.8 meV, which is four spacings of the lower half of the modes. The modes have Bose–Einstein statistics, and the structure is frozen at every temperature. Anharmonicity, the long free paths of sound waves, any electrons' heat and a film's interfaces are left out.", "known_error": "It usually reads low, and it failed its check on films. For about 55 bulk oxide glasses at room temperature, it gave a median 0.8 of the measured value, and 0.65 to 1.1 for eight in ten. About a quarter of those were measured as diffusivities, which we multiplied by our own heat capacities. For 19 oxide and nitride films the median was 0.8 too, but that range was 0.5 to 1.6, and it predicted the changes between one laboratory's films no better than assuming none. In–Zn and In–Ga–Zn oxides read 0.45 to 0.75, and no oxide of Hf or Zr could be checked. Other temperatures are nearly unchecked, and the cold values can be much lower still, as Si₃N₄'s was at 100 K.", "cautions": ["Some of these results are doubtful; see the notes after them."], "at_300_k_w_per_m_k": 1.44, "along_x_y_and_z_at_300_k_w_per_m_k": [1.44, 1.55, 1.34], "by_temperature_w_per_m_k": {"100 K": 0.532, "150 K": 0.861, "200 K": 1.11, "250 K": 1.3, "300 K": 1.44, "400 K": 1.63, "500 K": 1.74, "600 K": 1.81}, "notes_on_the_results": {"cautions": ["In this cell, halving or doubling the Gaussian changes the value at 100 K by 13%."]}}, "dielectric_response": {"method": "Perturbation theory in r²SCAN+rVV10 by our DFT code, on a shifted 2×2×2 mesh, with the ions' part from the harmonic modes at Γ. One soft mode can dominate that part in a cell.", "known_error": "These weren't themselves checked against measurements. In 356 oxide cells both constants were a median 2% above those of a method in VASP, whose static constant erred by about 25% against measured oxides. That one was 1.6 to 1.8 times too high for five of nine films with much La or Zr, and only 0.4 to 0.6 of the four highest measured constants, those of Nb₂O₅, SrTa₂O₆, LaLuO₃ and a bismuth borate.", "electronic_dielectric_constant": 3.39, "static_dielectric_constant": 8.74, "mean_born_charges_e": {"Al": 2.81, "N": -2.28, "O": -1.98, "Si": 3.15}}, "run_times": ["r²SCAN+rVV10 relaxation, perturbation theory with a field and Allen–Feldman sums in our DFT code (96 atoms): 322 s on 16 vCPUs (AMD EPYC)."]}